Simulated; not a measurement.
{"formula": "Ac2IrHg", "space_group": "R-3m", "property": "optical response and colour of a metal", "method": {"name": "r²SCAN", "program": "dft", "known_error": "In our tests on 21 metals, its reflectance near 633 nm missed the measured one by 4 percentage points in the median, but by 19 to 28 in copper, TiN and AuAl₂, and in an earlier test by 38 in VN."}, "notes": ["The spectrum is that of independent particles, without local fields or spin–orbit coupling. The free electrons' damping isn't calculated, but taken as 0.1 eV. The transitions between bands are smeared by 0.1 eV, and their lifetimes, which would smooth peaks and dips, are left out.", "A reflectance is a flat surface's at normal incidence, and the colour is that of its mirror reflection in daylight. They and ε are means over polarisations. The film is free-standing and has that mean ε, and the sunlight is AM1.5G. The sphere is far smaller than the wavelength, and a value for a range is a mean over photon energy. The dip is the lowest clear local minimum from 390 to 750 nm, and its place is only rough.", "The lowest plasmon is taken as the first energy at which ε₁ rises through zero with an ε₂ under 2, or under 5 if that zero is sharp. The strongest peak of energy loss can lie far higher. Over 8 eV ε₁ often grazes zero, so the plasmon can be many eV wide, and another zero could have counted. Its energy hasn't been tested against measurement."], "structure": {"cell": {"a": 4.355, "c": 24.234}, "sites": [["Ac", "6c", 0, 0, 0.2666], ["Ir", "3a", 0, 0, 0], ["Hg", "3b", 0, 0, 0.5]], "relaxed_in": "r²SCAN", "starting_structure": "a calculated one from the Alexandria database"}, "values": {"unscreened_plasma_energy_of_free_electrons_eV": 3.72, "polarisation_of_plasmon_and_onset": "none, as they are those of the mean ε", "lowest_plasmon_eV": 11.1, "interband_onset_eV": null, "reflectance_percent": {"450 nm": 50, "550 nm": 56, "633 nm": 59, "650 nm": 59}, "permittivity_at_633_nm": {"ε1": -5.8, "ε2": 17}, "dip_in_reflectance": {"wavelength_nm": 420, "reflectance_percent": 43}, "interband_ε2": {"0.5 eV": 43, "0.75 eV": 52, "1 eV": 45, "1.25 eV": 32, "1.5 eV": 25, "2 eV": 16, "3 eV": 9.1, "5 eV": 4.1}, "plasmonic_quality_−ε1/ε2_at_633_nm": 0.35, "colour_CIELAB": {"L*": 80, "a*": -1, "b*": 7, "C*": 7}, "sunlight_absorbed_by_an_opaque_piece_percent": 40, "daylight_through_a_10_nm_film_percent": 29, "width_of_hyperbolic_range_eV": 0.0, "absorption_of_a_small_sphere_in_water_um2_per_um3": {"400 to 700 nm": 22, "700 to 1350 nm": 5.1}, "mean_interband_ε2_from_800_to_2500_nm": 40}, "ground_state": {"method": "r²SCAN", "program": "dft", "energy_above_hull_meV_per_atom": 0, "magnetic_order": "none"}, "notes_on_the_results": {"notes": ["The free electrons' plasma energy is 3.72 eV (3.7 across c and 3.8 along c). The mean ε₁ first rises through zero at 0.56 eV, but with an ε₂ of 51 that is too damped to count as a plasmon. The lowest zero that is sharp, or has little loss, is the plasmon at 11.10 eV. By axis, the lowest plasmons are: 5.38 eV (a zero at 0.56 eV is too damped) across c and none under 8 eV (a zero at 0.56 eV is too damped) along c.", "Up to 8 eV, the mean ε₂ of the transitions between bands has local peaks of 56 at 0.8 eV and 6.9 at 6.6 eV. It is already over 1 at 0.3 eV, the lowest energy that is looked at, so no onset is given. A clear window, in which it stays under 1 just above the plasmon, is looked for only where the plasmon lies under 5 eV.", "At 633 nm, depending on the polarisation, it reflects 57% across c and 61% along c, a contrast of 4 points.", "The absorption of a small sphere of it in water has no strong, clear peak between 0.5 and 5 eV, but rises to 116 μm² per μm³ by 5 eV. The sphere's plasmon needs ε₁ near −3.5 and a small ε₂.", "From 2.91 eV to 3.61 eV, ε₁ is negative for one polarisation and positive for another, and that is the widest of several such stretches. But to count as hyperbolic it has to be larger in size than ε₂ in both, and no such range is 0.05 eV wide. Within that stretch it comes nearest at 3.40 eV, where ε is −2.7 + 8.0i across c and 2.0 + 10i along c."]}, "run_times": {"this_property": ["r²SCAN single point with independent-particle optics (4 atoms, 500 k-points, 65 empty bands, k·p interpolation between the k-points): 39 min on 4 vCPUs (Intel Xeon)."]}}